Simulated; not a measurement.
{"property": "XPS core-level shifts at a defect", "host": "zinc-blende InP", "formula": "InP", "space_group": "F-43m", "defect": "Be on a site of In next to a vacancy of P", "symbol": "Be_In–v_P(+2)", "charge": 2, "series": ["Core-level shifts of Be in zinc-blende InP", "Core-level shifts of the host's atoms around a guest on a site of In next to a vacancy of P in zinc-blende InP"], "method": "Every value is calculated by DFT, and not measured, in the plane-wave PAW program VASP 6.6.1. The cell has 216 sites, on a lattice from r²SCAN in our DFT code, with one mean-value k-point, a cutoff of 320 eV and the PAW files Be_GW, In and P_GW. The In that gets a hole has In_d instead, whose d shell is in the valence, both with the hole and without, but not in the relaxation or the table of atoms. The start is the lowest state of this charge in an earlier search of many sites, shapes and spins, in r²SCAN and HSE06. Its relaxation is in the meta-GGA r²SCAN, as a closed shell. That state's bonds, charges and core levels are used to choose at most three atoms, within 5.5 Å of the defect. On that structure, r²SCAN, the screened hybrid HSE06 and the GGA PBEsol give each one's binding energy as the difference of two total energies (ΔSCF), without and with a whole core hole. Its electron leaves the cell, the valence electrons relax, and the atoms and the other core electrons are held. The hole has no spin, and there is no spin–orbit coupling. Such an energy holds a constant of the PAW file, so only its shift is given, from a reference in the same supercell. Our own code aligns each cell with the perfect one by its far atoms' core levels, and takes out the potential of a charged defect's images, as Kumagai and Oba's point charges (Phys. Rev. B 89, 195205) in the crystal's calculated static permittivity. Bader charges are from critic2, with the smooth valence density summed in the whole density's basins, so they can differ from all-electron ones. The warm-ups start from neutral atoms' density, which in a charged cell draws a harmless warning from VASP's mixer (BRMIX).", "definitions": "A positive shift is to a higher binding energy. It's that between two peaks of one sample, with one Fermi level, in the limit of few defects. A defect that moves the Fermi level also moves all the peaks together, which isn't counted. A charged defect's own potential is counted, with no screening by free carriers or by a nearby defect of the other sign. The initial-state part is from the Kohn–Sham core level in the ground state, and the screening part is the rest, which is negative where the electrons screen the hole better than at the reference. The final state is the one that an SCF with a closed shell reached, and there are no satellites, widths or intensities. Few atoms lie beside a dilute defect, so a shift doesn't show that its peak could be seen. A small v is a vacancy.", "lab_check": "This method missed its lab check, whose mark was a mean miss of 25%. On 36 shifts of a host's atom with one or two known bonds changed, r²SCAN's mean miss was 0.63 eV, or 56% of the measured shifts' mean size (59% in HSE06 and 52% in PBEsol). Of the 34 that were measured at 0.3 eV or more, it gave 33 the right sign and 1 almost no shift, but it gave the smaller shift of Si–H in silicon the wrong sign. All are lines of O, C, Si, Ge or As, so no metal's line was checked, and none was measured at a lone defect in a bulk crystal. They are of the same bond at a surface, at an interface or in a film, where its strain, screening and charge differ. Our shift was too large in 13 of the 14 where our defect was charged (mostly O–H), and too small in 15 of the 22 where it was neutral. On 6 shifts between two forms of a guest, mostly in heavily doped or implanted samples, r²SCAN's mean miss was 2.55 eV (89%), with every sign right. Most of that miss is from two shifts in SiO₂ between forms of opposite charge, which it made about 2.5 times too large.", "known_error": "In our tests in r²SCAN, a cell about twice as large moved 35 shifts at 16 charged defects by a mean 0.02 eV (1.5% of their mean size) and at most 0.08, and 12 shifts at 6 neutral ones by a mean 0.04 eV (6%) and at most 0.15, at a deep defect in silicon. A cutoff of 600 eV with harder PAW files for the light elements moved 20 shifts by a mean 0.01 eV (0.7%). Like atoms' core levels in the perfect cells differ by up to 0.04 eV, and mostly by under 0.01, so a shift of under 0.1 eV means little. Searching 61 defects again, with three times the random moves, found a lower state at 7 of their 183 stable charges (4%).", "notes": ["With one k-point, atoms that should be alike beside a deep defect in silicon can differ in their places and shifts, and the most shifted of them is the one given. This host's narrow gap probably gives it the same error.", "For Be 1s, r²SCAN's initial-state shifts are rough, and so are its screening parts. The whole shifts aren't affected.", "In our tests on a few gas molecules, the frozen core of this PAW file for P made P 2p shifts about 8% larger than all-electron ΔSCF's in PySCF."], "lines": [{"line": "Be 1s", "atom": "Be1", "which": "the defect's own Be", "neighbours_in_r²SCAN": "3 P at 2.14 Å", "Bader_charge_in_r²SCAN_e": 1.57, "against": "the line of Be_In(-1) in the same crystal", "shift_eV": {"r²SCAN": 0.99, "HSE06": 1.05, "PBEsol": 0.94}, "agreement_between_methods": "The three methods agree on the sign. They span 0.11 eV, or 11% of their mean size.", "alignment_and_images_included_in_r²SCAN_eV": 0.48, "reference_sites_in_r²SCAN": [{"neighbours": "4 P at 2.24 Å", "Bader_charge_e": 1.57}]}, {"line": "P 2p", "atom": "P3", "which": "the P whose bonds the defect changes most, or one of several such, which is on or near a site of its own, 2.1 Å from the nearest part of the defect", "neighbours_in_r²SCAN": "1 Be at 2.14 Å and 3 In at 2.57 to 2.59 Å", "Bader_charge_in_r²SCAN_e": -1.15, "against": "the line of P in the perfect crystal", "shift_eV": {"r²SCAN": 0.36, "HSE06": 0.36, "PBEsol": 0.34}, "agreement_between_methods": "The three methods agree on the sign. They span 0.02 eV, or 6% of their mean size.", "parts_in_r²SCAN_eV": {"initial_state": 0.27, "screening": 0.09}, "alignment_and_images_included_in_r²SCAN_eV": 0.27, "reference_sites_in_r²SCAN": [{"neighbours": "4 In at 2.56 Å", "Bader_charge_e": -0.82}]}, {"line": "In 3d", "atom": "In6", "which": "the In whose bonds the defect changes most, or one of several such, which is on or near a site of its own, 3.1 Å from the nearest part of the defect", "neighbours_in_r²SCAN": "3 P at 2.49 to 2.50 Å", "Bader_charge_in_r²SCAN_e": 0.76, "against": "the line of In in the perfect crystal", "shift_eV": {"r²SCAN": 1.02, "HSE06": 1.11, "PBEsol": 0.93}, "agreement_between_methods": "The three methods agree on the sign. They span 0.18 eV, or 18% of their mean size.", "parts_in_r²SCAN_eV": {"initial_state": 1.07, "screening": -0.05}, "alignment_and_images_included_in_r²SCAN_eV": 0.26, "reference_sites_in_r²SCAN": [{"neighbours": "4 P at 2.56 Å", "Bader_charge_e": 0.82}]}], "structure_in_r²SCAN": {"shape": "One Be lies 0.64 Å from a 4-fold site of In, with 3 P at 2.14 Å. A 4-fold site of P is empty, 3.20 Å from the Be.", "largest_force_eV_per_Å": 0.03, "triplet_above_the_closed_shell_at_this_structure_and_k_point_eV": 1.26, "nearest_and_most_shifted_atoms": {"columns": "atom, x, y and z (Å from the defect's middle), Bader charge (e), and initial-state shift (eV; Be 1s, In 3d and P 2p) from its own site in the perfect crystal, or for one of the defect's own atoms from its reference. The initial-state shifts of In are rough here, with the d shell frozen, which has moved them by up to 0.6 eV, or more than their size", "rows": ["Be1 0.923 -0.923 0.923 +1.57 +0.81", "P2 1.889 -1.886 -0.728 -1.15 +0.27", "P3 -0.728 -1.886 1.889 -1.15 +0.27", "P4 1.889 0.727 1.889 -1.15 +0.27", "In5 0.871 2.716 -2.713 +0.76 +1.09", "In6 -2.713 2.716 0.872 +0.76 +1.09", "In7 -2.719 -0.875 -2.719 +0.76 +1.09", "In8 3.477 -3.479 0.556 +0.82 +0.29", "In9 0.556 -3.479 3.477 +0.82 +0.29", "In10 3.481 -0.557 3.481 +0.82 +0.29", "In11 0.593 -3.476 -2.270 +0.83 +0.44", "In12 -2.270 -3.476 0.593 +0.83 +0.44", "In13 3.479 -0.588 -2.270 +0.83 +0.44", "In14 -2.270 -0.588 3.478 +0.83 +0.44", "In15 0.594 2.273 3.479 +0.83 +0.44", "In16 3.479 2.273 0.594 +0.83 +0.44", "P17 -0.862 3.883 2.066 -0.80 +0.61", "P18 2.066 3.883 -0.862 -0.80 +0.61", "P19 -0.971 3.909 -3.908 -0.81 +0.64", "P20 -3.908 3.909 -0.970 -0.81 +0.64", "P21 -3.912 0.968 -3.912 -0.81 +0.64"]}, "references": {"Be_In(-1)": "One Be lies on a 4-fold site of In, with 4 P at 2.24 Å."}, "primitive_cell_Å": ["2.9534 -2.9534 0.0000", "-2.9534 0.0000 -2.9533", "2.9534 2.9534 0.0000"], "supercell_matrix": [[-3, -6, -3], [-3, 0, 3], [-3, 0, -3]], "nearest_image_Å": 17.7}, "run_times": ["r²SCAN relaxation in VASP, with core levels and a triplet's single point, 2 runs (215 to 216 atoms): 1,553 to 1,968 s each on 16 vCPUs (AMD EPYC).", "r²SCAN relaxation of the perfect cell in VASP, with core levels (216 atoms): 286 s on 16 vCPUs (Intel Xeon).", "r²SCAN single point in VASP, and its Bader charges in critic2, 3 runs (215 to 216 atoms): 446 to 502 s each on 16 vCPUs (AMD EPYC, Intel Xeon).", "r²SCAN single points without a core hole and with each, in VASP, from a semilocal warm-up, 5 runs (215 to 216 atoms): 763 to 1,341 s each on 16 vCPUs (AMD EPYC, Intel Xeon).", "HSE06 single point without a core hole, in VASP, from a semilocal warm-up, 5 runs (215 to 216 atoms): 1,969 to 2,700 s each on 16 vCPUs (AMD EPYC, Intel Xeon).", "HSE06 single point with a core hole, in VASP, from a semilocal warm-up, 6 runs (215 to 216 atoms): 1,479 to 2,738 s each on 16 vCPUs (AMD EPYC).", "PBEsol single points without a core hole and with each, in VASP, from a semilocal warm-up, 5 runs (215 to 216 atoms): 291 to 674 s each on 16 vCPUs (AMD EPYC, Intel Xeon).", "PBEsol single point without a core hole, in VASP, from a semilocal warm-up (216 atoms): 126 s on 16 vCPUs (Intel Xeon)."]}